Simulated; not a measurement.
{"formula": "Li2AcPO", "space_group": "Cmcm", "property": "band gap", "method": {"name": "HSE06, without phonons or spin–orbit coupling, but for the values that name the coupling", "program": "dft", "known_error": "In our tests on 27 semiconductors to which it gave under 1 eV, HSE06 missed the measured gap by 0.2 eV on average."}, "notes": ["The change that spin–orbit coupling makes to the gap is from HSE06 made self-consistent with it.", "Coordinates of k are in the reciprocal axes of the conventional cell."], "structure": {"cell": {"a": 3.916, "b": 11.324, "c": 7.237}, "sites": [["Li", "8f", 0, 0.1661, 0.0625], ["Ac", "4c", 0, 0.4482, 0.25], ["P", "4c", 0, 0.7261, 0.25], ["O", "4a", 0, 0, 0]], "relaxed_in": "r²SCAN", "starting_structure": "a calculated one from the Alexandria database"}, "values": {"band_gap_eV": 0.95, "gap_type": "direct", "valence_top_at": "zone-boundary point k = (0, 1, 0)", "conduction_bottom_at": "zone-boundary point k = (0, 1, 0)", "least_direct_gap_eV": 0.95, "band_gap_with_spin_orbit_eV": 0.96, "least_direct_gap_with_spin_orbit_eV": 0.96}, "ground_state": {"method": "r²SCAN", "program": "dft", "energy_above_hull_meV_per_atom": 22, "band_gap_eV": 0.61, "band_gap_with_spin_orbit_eV": 0.63, "magnetic_order": "none"}, "run_times": {"this_property": ["HSE06 single point with band energies (10 atoms, 96 k-points, bands at 1 k-point): 19 s on 16 vCPUs (Intel Xeon).", "HSE06 single point (10 atoms, 36 k-points): 10 s on 16 vCPUs (Intel Xeon).", "HSE06+SOC single point (10 atoms, 36 k-points): 14 min on 16 vCPUs (AMD EPYC).", "Together these used 4.0 vCPU-hours."]}}